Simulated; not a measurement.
{"formula": "NpF3", "space_group": "P6_3/mmc", "property": "electric field gradients and quadrupole couplings", "method": {"name": "r²SCAN+U (U = 1 eV on Np)", "program": "dft", "known_error": "In our tests on 74 crystals, none a known magnet or with a U, 83 quadrupole couplings lay typically 10% from the measured ones, but small ones can be far off, and in four salts with nearly degenerate d orbitals Fe's Mössbauer splittings were mostly 1.6 to 3 times too large."}, "notes": ["The gradients are for atoms at rest. Vzz is the tensor's principal value of largest size. A site's number counts its element's sites in the structure's order.", "Spin–orbit coupling is left out, which can move the gradients at and beside Np. In our tests it moved some heavy elements' by next to nothing, and Bi's in Bi₂Se₃ by over half.", "The remaining notes are on the crystal's structure and ground state.", "A real form can lie above another if it is made at high pressure or temperature. DFT can also misrank two forms, as r²SCAN puts rutile above anatase, and hcp Co above bcc.", "The ground state's moments on neptunium are the spins alone, without the orbital moments that spin–orbit coupling brings. The real moments on neptunium, and their order, may be quite different, or they may vanish.", "With spin–orbit coupling a gap in r²SCAN+U is usually too narrow, so it needn't be nearer the real one than the gap without.", "r²SCAN+U can choose the wrong magnetic order, or give one to a crystal that really has none."], "caution": "Some of these results are doubtful; see the notes after them.", "values": {"sites": {"Np": {"Vzz_1e21_V_per_m2": null}, "F1": {"Vzz_1e21_V_per_m2": -2.5, "asymmetry": 0.29, "Vzz_axis": "at 77° to its shortest bond (to Np)"}, "F2": {"Vzz_1e21_V_per_m2": -0.94, "asymmetry": 0.94}}}, "structure": {"cell": {"a": 4.136, "c": 7.281}, "sites": [["Np", "2c", "1/3", "2/3", 0.25], ["F", "2b", 0, 0, 0.25], ["F", "4f", "1/3", "2/3", 0.5799]], "relaxed_in": "r²SCAN+U (U = 1 eV on Np)", "starting_structure": "a calculated one from the Materials Project"}, "ground_state": {"method": "r²SCAN+U", "program": "dft", "energy_above_hull_meV_per_atom": 42, "magnetic_order": "ferromagnetic"}, "notes_on_the_results": {"notes": ["In 10²¹ V/m², Vzz comes out as −9.2 (asymmetry 0.82) at Np. That isn't given as a value, since the f shell may be partly filled, and this calculation can't be relied on for which of its orbitals are filled.", "By Löwdin's projections, F1's p orbital along the axis of Vzz holds 1.89 electrons, and the two across it 1.83 each on average; F2's p orbital along the axis of Vzz holds 1.88 electrons, and the two across it 1.86 each on average. These counts move charge from anions to cations, so they compare only between sites with like neighbours, and to about 0.03 electron. In our tests an imbalance of under 0.2 electron followed the gradient poorly.", "The gradients are those of the magnetic state, whose order, uneven filling of the orbitals or slight distortion can give a site a gradient or an asymmetry that the structure's symmetry forbids. Where it makes a site's atoms differ, the largest is given. Vzz runs from −0.94 to +0.83 at F2.", "Where the asymmetry is near 1, Vzz's sign and axis say little.", "The remaining notes are on the crystal's structure and ground state.", "The crystal lies 42 meV per atom above another structure of this formula, one built by analogy in space group P6_3cm.", "An order of the f orbitals strains the crystal by up to 1.5% and shifts atoms by up to 0.04 Å, which is averaged out in the structure that is given.", "The electrons with a U may settle in several states, and this is the lowest that a search found in this cell. An order of f orbitals can distort a crystal far more here than it really does."]}, "run_times": {"this_property": ["r²SCAN+U single point with electric field gradients (8 atoms, 384 k-points, spin-polarised): 34 s on 16 vCPUs (AMD EPYC).", "r²SCAN+U single point (8 atoms, 384 k-points, spin-polarised): 29 s on 16 vCPUs (AMD EPYC).", "Together these used 17 vCPU-minutes."]}}